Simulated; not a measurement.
{"material": "amorphous Al₁O₁.₂₉N₀.₁₄ on InGaAs₂", "family": "amorphous insulators on silicon, germanium and other cubic channels", "design": {"channel": "InGaAs2", "host": "Al", "guest": "Al", "share": 0.3, "nitrogen": 0.1}, "what": "one periodic stack of amorphous Al₁O₁.₂₉N₀.₁₄ and InGaAs₂(001), with two interfaces", "formula": "Al71Ga24In24As40N11O102", "method": "A stack is periodic, with two abrupt interfaces on InGaAs₂(001), and has no native oxide, interlayer, hydrogen or fixed charge. Both of the channel's faces end in Ga and In. The insulator has just enough extra anions to take the electrons of the faces' cut bonds. The channel is an unstrained, ordered cell of eight atoms, and not a random alloy. The insulator was melted and quenched between the faces by the learned potential PET-MAD, with every mass set to 25 u, under restraints that keep the channel whole, its back bonds free of anions, the anions apart and the film unpolarised. Then r²SCAN relaxed it for up to about eight steps at one k-point, with the channel's inner planes held, and lined up the two sides by the potentials at their atoms. The insulator's edges are medians over 6 cells of the glass alone, which PET-MAD quenched and r²SCAN relaxed. They are from PBE0 with 1/ε∞ of exact exchange, in one snapshot of PET-MAD's zero-point and 300 K vibrations. The channel's edges are HSE06's at r²SCAN's lattice, with the valence edge raised as spin–orbit coupling raises r²SCAN's. The code is our DFT code, but for the channel's lattice and spin–orbit shift and the glass's ε∞, which are VASP's.", "check_against_measurements": {"summary": "This method failed its check, against internal photoemission from one group on 12 channels and photoemission from seven groups on silicon. Between channels, a change in the insulator's conduction edge over the channel's valence edge was 0.68 eV off (root mean square), where 0.5 was allowed and predicting no change gives 0.70. A change of insulator was 0.69 eV off for electrons, against 0.64, and 0.87 for holes, against 0.92. Without silica, both were about twice as far off as predicting no change. Against internal photoemission, the conduction edges of insulators other than silica lay 0.5 eV too low on silicon, on average, and 0.5 eV too high on germanium. Barriers for holes were 0.7 eV too high on average, and Al₂O₃'s and HfO₂'s on silicon 0.9 to 2.3 eV too high. Nine of the alloy channels weren't compared, SiGe among them. The channel's gap, which the barrier for electrons subtracts, is unchecked, as are the density, the permittivity and the bonds.", "properties": {}}, "caveats": ["The potential feels no long-range field, and it sets where the ions near the interface end up, and so the interface's dipole. Melting eight pairs again in r²SCAN moved their mean barriers by up to 0.7 eV, and the standard errors leave that out.", "A stack has a gap if r²SCAN gives it over 0.3 eV at its one k-point. The others are averaged in, and the mean is unsound if they are the majority.", "By our own rule, a cell is partly crystallised if its cations' strongest Bragg peak is over half a perfect crystal's. Glassy ones have 0.15 to 0.4 of it, and some lie between.", "The hybrid's gaps of these glasses can miss those of real films by about 2 eV either way. Silica's is 9.9 eV against a measured 8.9 (Afanas'ev and Stesmans, 2000)."], "against_photoemission": "This very pair wasn't compared. In the check's Al₂O₃ on InGaAs₂, the insulator's conduction edge over the channel's valence edge is 0.27 eV below one group's measured value, and the barrier for holes is 1.33 eV above what follows from that group's gap of the insulator. Nitrogen moves the valence edge, and this design may miss by another amount.", "this_stack": {"electron_barrier_ev": 2.75, "hole_barrier_ev": 3.212, "r2scan_gap_at_one_k_point_ev": 1.35}, "mean_of_all_stacks": {"electron_barrier_ev": 2.822, "hole_barrier_ev": 3.137, "percent_with_a_gap": 100.0}, "partly_crystallised": false, "strongest_bragg_peak_of_the_cations": 0.129, "mean_atom_of_the_channel_faces": {"bonds_to_insulator_anions": 2.188, "bonds_to_insulator_cations": 0.312, "bonds_along_the_face": 0.0, "share_with_under_four_bonds": 0.0}, "largest_force_left_ev_angstrom": 0.137, "quench_ps": 13.8, "structure_from_learned_potential": {"lattice_angstrom": [[11.782, 0.0, 0.0], [0.0, 11.782, 0.0], [0.0, 0.0, 32.027]], "sites_fractional": [["Ga", 0.9721, 0.9878, 0.4587], ["In", 0.2719, 0.2886, 0.4672], ["Ga", 0.9968, 0.5437, 0.4726], ["In", 0.2427, 0.7378, 0.4465], ["Ga", 0.5063, 0.0073, 0.4532], ["In", 0.7241, 0.2245, 0.4511], ["Ga", 0.5672, 0.514, 0.4677], ["In", 0.7441, 0.754, 0.4541], ["As", 0.1117, 0.391, 0.423], ["As", 0.3817, 0.1421, 0.4166], ["As", 0.11, 0.8847, 0.4128], ["As", 0.4044, 0.6157, 0.4172], ["As", 0.612, 0.3772, 0.4114], ["As", 0.893, 0.1325, 0.4122], ["As", 0.6057, 0.8703, 0.407], ["As", 0.8924, 0.6336, 0.4137], ["Ga", 0.0101, 0.2615, 0.3697], ["In", 0.2544, 0.0094, 0.3689], ["Ga", 0.0018, 0.7535, 0.3665], ["In", 0.2514, 0.4983, 0.3708], ["Ga", 0.4955, 0.2525, 0.3666], ["In", 0.7521, 0.0002, 0.3679], ["Ga", 0.4953, 0.744, 0.3655], ["In", 0.7559, 0.504, 0.3689], ["As", 0.1151, 0.125, 0.3219], ["As", 0.385, 0.375, 0.3219], ["As", 0.1151, 0.625, 0.3219], ["As", 0.385, 0.875, 0.3219], ["As", 0.6151, 0.125, 0.3219], ["As", 0.885, 0.375, 0.3219], ["As", 0.6151, 0.625, 0.3219], ["As", 0.885, 0.875, 0.3219], ["Ga", 0.0, 0.0, 0.2759], ["In", 0.25, 0.25, 0.2759], ["Ga", 0.0, 0.5, 0.2759], ["In", 0.25, 0.75, 0.2759], ["Ga", 0.5, 0.0, 0.2759], ["In", 0.75, 0.25, 0.2759], ["Ga", 0.5, 0.5, 0.2759], ["In", 0.75, 0.75, 0.2759], ["As", 0.1151, 0.375, 0.2299], ["As", 0.385, 0.125, 0.2299], ["As", 0.1151, 0.875, 0.2299], ["As", 0.385, 0.625, 0.2299], ["As", 0.6151, 0.375, 0.2299], ["As", 0.885, 0.125, 0.2299], ["As", 0.6151, 0.875, 0.2299], ["As", 0.885, 0.625, 0.2299], ["Ga", 0.0, 0.25, 0.1839], ["In", 0.25, 0.0, 0.1839], ["Ga", 0.0, 0.75, 0.1839], ["In", 0.25, 0.5, 0.1839], ["Ga", 0.5, 0.25, 0.1839], ["In", 0.75, 0.0, 0.1839], ["Ga", 0.5, 0.75, 0.1839], ["In", 0.75, 0.5, 0.1839], ["As", 0.1151, 0.125, 0.1379], ["As", 0.385, 0.375, 0.1379], ["As", 0.1151, 0.625, 0.1379], ["As", 0.385, 0.875, 0.1379], ["As", 0.6151, 0.125, 0.1379], ["As", 0.885, 0.375, 0.1379], ["As", 0.6151, 0.625, 0.1379], ["As", 0.885, 0.875, 0.1379], ["Ga", 0.0011, 0.9984, 0.0912], ["In", 0.2411, 0.2591, 0.0929], ["Ga", 0.9949, 0.5027, 0.0939], ["In", 0.2499, 0.7522, 0.0939], ["Ga", 0.5042, 0.9975, 0.0921], ["In", 0.7641, 0.2416, 0.0916], ["Ga", 0.5082, 0.5001, 0.0928], ["In", 0.7456, 0.7527, 0.0877], ["As", 0.1133, 0.3912, 0.0463], ["As", 0.3857, 0.1357, 0.0508], ["As", 0.1175, 0.8727, 0.0458], ["As", 0.4008, 0.6411, 0.0508], ["As", 0.646, 0.3876, 0.0483], ["As", 0.9019, 0.1255, 0.0401], ["As", 0.6077, 0.8811, 0.0401], ["As", 0.8895, 0.6175, 0.0444], ["Ga", 0.0145, 0.2716, 0.995], ["In", 0.2615, 0.0016, 0.0069], ["Ga", 0.019, 0.7275, 0.9995], ["In", 0.2498, 0.5386, 0.0099], ["Ga", 0.5275, 0.2491, 0.015], ["In", 0.7372, 0.0233, 0.9979], ["Ga", 0.46, 0.7724, 0.991], ["In", 0.7972, 0.4729, 0.9895], ["Al", 0.923, 0.4881, 0.8965], ["N", 0.4824, 0.341, 0.7378], ["Al", 0.2409, 0.1985, 0.6477], ["Al", 0.451, 0.5768, 0.6371], ["O", 0.3985, 0.239, 0.8202], ["O", 0.9914, 0.7829, 0.7068], ["Al", 0.0293, 0.6293, 0.82], ["O", 0.8593, 0.3619, 0.87], ["O", 0.3294, 0.8905, 0.585], ["Al", 0.8701, 0.8574, 0.9218], ["O", 0.9554, 0.4238, 0.6222], ["Al", 0.1029, 0.8827, 0.6898], ["O", 0.4964, 0.2615, 0.8959], ["N", 0.9262, 0.5106, 0.5231], ["O", 0.8653, 0.8748, 0.5893], ["O", 0.433, 0.9532, 0.4967], ["Al", 0.3022, 0.5899, 0.8298], ["O", 0.1061, 0.6557, 0.4859], ["O", 0.4317, 0.0764, 0.7243], ["O", 0.5022, 0.7465, 0.8811], ["O", 0.2049, 0.6758, 0.5726], ["Al", 0.6433, 0.4088, 0.6101], ["O", 0.5146, 0.3518, 0.5893], ["Al", 0.8228, 0.1103, 0.8041], ["O", 0.2432, 0.4221, 0.7386], ["Al", 0.5661, 0.4994, 0.8537], ["O", 0.2416, 0.1583, 0.8742], ["Al", 0.4254, 0.0541, 0.6688], ["O", 0.8224, 0.0579, 0.8558], ["O", 0.2015, 0.6862, 0.7244], ["Al", 0.9799, 0.0445, 0.8589], ["O", 0.3289, 0.439, 0.8137], ["Al", 0.5182, 0.9607, 0.8646], ["O", 0.1724, 0.1689, 0.7453], ["Al", 0.2651, 0.0515, 0.7353], ["Al", 0.1577, 0.303, 0.714], ["O", 0.5671, 0.7099, 0.9548], ["N", 0.0496, 0.3543, 0.7558], ["Al", 0.0001, 0.1163, 0.6452], ["O", 0.4808, 0.5941, 0.825], ["O", 0.1437, 0.2186, 0.525], ["Al", 0.6765, 0.6484, 0.6692], ["Al", 0.7715, 0.5407, 0.5287], ["Al", 0.6814, 0.8672, 0.7884], ["O", 0.9974, 0.5434, 0.6968], ["O", 0.6161, 0.8485, 0.6001], ["Al", 0.4187, 0.381, 0.9246], ["Al", 0.5951, 0.2326, 0.9352], ["O", 0.097, 0.2259, 0.662], ["O", 0.5123, 0.3339, 0.9662], ["O", 0.5942, 0.0911, 0.8636], ["Al", 0.3673, 0.4064, 0.7083], ["O", 0.6083, 0.9178, 0.7365], ["O", 0.3732, 0.8993, 0.9691], ["Al", 0.9867, 0.4226, 0.5645], ["Al", 0.3808, 0.8597, 0.5312], ["O", 0.9766, 0.12, 0.8071], ["O", 0.9925, 0.0309, 0.5158], ["O", 0.5116, 0.1015, 0.5671], ["O", 0.71, 0.5367, 0.8533], ["O", 0.8273, 0.5359, 0.9338], ["Al", 0.2733, 0.7973, 0.7592], ["Al", 0.1816, 0.3955, 0.9293], ["O", 0.6088, 0.144, 0.9805], ["O", 0.6075, 0.9321, 0.9078], ["O", 0.6937, 0.0411, 0.6289], ["O", 0.9655, 0.6074, 0.7693], ["O", 0.9324, 0.802, 0.9644], ["O", 0.136, 0.6464, 0.9723], ["O", 0.4891, 0.1729, 0.6478], ["Al", 0.4404, 0.6378, 0.9138], ["Al", 0.5106, 0.8366, 0.7041], ["N", 0.3396, 0.3535, 0.5218], ["Al", 0.6218, 0.7859, 0.913], ["Al", 0.2237, 0.6789, 0.9285], ["O", 0.2753, 0.0681, 0.6724], ["O", 0.2972, 0.2254, 0.5975], ["O", 0.2605, 0.8034, 0.5069], ["Al", 0.0709, 0.2202, 0.7843], ["N", 0.5894, 0.3625, 0.8265], ["Al", 0.1776, 0.4206, 0.7878], ["O", 0.204, 0.0328, 0.9438], ["Al", 0.7908, 0.617, 0.7674], ["O", 0.4768, 0.7609, 0.5556], ["O", 0.4029, 0.8558, 0.7401], ["O", 0.7172, 0.3472, 0.6521], ["O", 0.1943, 0.816, 0.9072], ["O", 0.2852, 0.3072, 0.6795], ["O", 0.8701, 0.3486, 0.7076], ["O", 0.2905, 0.3634, 0.8939], ["Al", 0.8543, 0.72, 0.5951], ["O", 0.1507, 0.5463, 0.8162], ["O", 0.7054, 0.5874, 0.4805], ["Al", 0.5352, 0.1946, 0.7361], ["Al", 0.0983, 0.8495, 0.8647], ["Al", 0.2063, 0.813, 0.5997], ["O", 0.0698, 0.7658, 0.8236], ["N", 0.7913, 0.4588, 0.7706], ["Al", 0.4544, 0.3676, 0.7927], ["Al", 0.1439, 0.1489, 0.9165], ["N", 0.7779, 0.7403, 0.6432], ["Al", 0.4637, 0.7462, 0.8247], ["Al", 0.459, 0.8307, 0.6098], ["O", 0.1831, 0.7973, 0.6534], ["Al", 0.0194, 0.161, 0.5428], ["O", 0.748, 0.6718, 0.5586], ["Al", 0.8689, 0.3367, 0.654], ["Al", 0.2938, 0.9246, 0.9228], ["O", 0.7326, 0.1976, 0.9145], ["Al", 0.264, 0.6603, 0.672], ["O", 0.7891, 0.9231, 0.6876], ["Al", 0.9364, 0.4496, 0.7411], ["O", 0.7449, 0.4391, 0.5708], ["Al", 0.2832, 0.2883, 0.8482], ["O", 0.7019, 0.2262, 0.5908], ["Al", 0.6273, 0.7677, 0.5525], ["O", 0.7323, 0.317, 0.5026], ["Al", 0.2308, 0.3026, 0.5554], ["Al", 0.2709, 0.0396, 0.8412], ["O", 0.5559, 0.7059, 0.6897], ["O", 0.131, 0.9895, 0.8492], ["O", 0.3233, 0.0224, 0.7903], ["Al", 0.874, 0.2533, 0.9092], ["Al", 0.9763, 0.9511, 0.565], ["O", 0.9312, 0.2794, 0.5554], ["O", 0.0631, 0.4629, 0.9115], ["O", 0.7618, 0.0463, 0.5435], ["O", 0.1729, 0.5611, 0.6434], ["Al", 0.4412, 0.4352, 0.5501], ["Al", 0.7522, 0.3929, 0.8235], ["O", 0.664, 0.8399, 0.5076], ["Al", 0.5377, 0.2144, 0.8401], ["Al", 0.4738, 0.9876, 0.7729], ["Al", 0.7789, 0.2965, 0.5516], ["O", 0.5341, 0.5159, 0.5222], ["Al", 0.7154, 0.0495, 0.8957], ["O", 0.299, 0.4408, 0.9606], ["Al", 0.7559, 0.3067, 0.7407], ["Al", 0.4557, 0.2112, 0.5958], ["O", 0.4721, 0.9158, 0.6585], ["O", 0.1349, 0.2613, 0.9534], ["O", 0.19, 0.9154, 0.7341], ["O", 0.3734, 0.5397, 0.6819], ["Al", 0.0517, 0.6575, 0.7269], ["O", 0.7783, 0.2475, 0.7925], ["O", 0.9238, 0.6009, 0.8578], ["O", 0.1568, 0.2952, 0.8203], ["O", 0.3732, 0.5145, 0.5928], ["N", 0.7529, 0.7337, 0.8022], ["O", 0.2979, 0.6114, 0.8867], ["O", 0.774, 0.6637, 0.7158], ["O", 0.764, 0.7646, 0.8962], ["O", 0.7742, 0.9926, 0.7749], ["O", 0.5994, 0.5431, 0.6356], ["Al", 0.7211, 0.0181, 0.7228], ["N", 0.6846, 0.1713, 0.7114], ["Al", 0.8464, 0.7835, 0.6916], ["O", 0.7981, 0.9835, 0.9373], ["O", 0.3688, 0.9687, 0.877], ["O", 0.9761, 0.6445, 0.6052], ["Al", 0.1415, 0.7381, 0.5288], ["Al", 0.7422, 0.8973, 0.629], ["O", 0.8954, 0.3136, 0.9608], ["Al", 0.7115, 0.1835, 0.6503], ["O", 0.6473, 0.0684, 0.4693], ["O", 0.9677, 0.9042, 0.8841], ["O", 0.0897, 0.8502, 0.5636], ["O", 0.4981, 0.5013, 0.9043], ["Al", 0.021, 0.5499, 0.6423], ["Al", 0.7304, 0.972, 0.4991], ["O", 0.3817, 0.7117, 0.636], ["O", 0.8697, 0.188, 0.6484], ["O", 0.1423, 0.4241, 0.5722], ["Al", 0.6542, 0.0869, 0.5767], ["Al", 0.7848, 0.6674, 0.8531], ["O", 0.3542, 0.6818, 0.9563], ["O", 0.5523, 0.1233, 0.7857], ["O", 0.019, 0.0806, 0.5908], ["O", 0.8448, 0.9062, 0.472], ["N", 0.3158, 0.7358, 0.8082], ["O", 0.9966, 0.1535, 0.8988], ["Al", 0.2262, 0.5398, 0.5919], ["O", 0.0275, 0.9911, 0.6694], ["N", 0.5396, 0.8873, 0.8147]]}, "structure_after_r2scan": {"lattice_angstrom": [[11.782, 0.0, 0.0], [0.0, 11.782, 0.0], [0.0, 0.0, 32.027]], "sites_fractional": [["Ga", 0.9665, 0.9728, 0.4591], ["In", 0.2687, 0.28, 0.4674], ["Ga", 0.997, 0.5302, 0.4725], ["In", 0.2386, 0.7282, 0.4456], ["Ga", 0.5012, 0.9919, 0.4521], ["In", 0.717, 0.2081, 0.4474], ["Ga", 0.6149, 0.445, 0.4808], ["In", 0.7334, 0.7346, 0.4545], ["As", 0.1101, 0.3832, 0.4228], ["As", 0.3794, 0.1338, 0.417], ["As", 0.1064, 0.8773, 0.4132], ["As", 0.3989, 0.6087, 0.4168], ["As", 0.6087, 0.3689, 0.4101], ["As", 0.8939, 0.1236, 0.4129], ["As", 0.6015, 0.8566, 0.406], ["As", 0.89, 0.6251, 0.4142], ["Ga", 0.0071, 0.2575, 0.3699], ["In", 0.2497, 0.0037, 0.3694], ["Ga", 0.9976, 0.7489, 0.3668], ["In", 0.2494, 0.4992, 0.3711], ["Ga", 0.4889, 0.2448, 0.3662], ["In", 0.7473, 0.9931, 0.3689], ["Ga", 0.4834, 0.735, 0.365], ["In", 0.7524, 0.5, 0.369], ["As", 0.1151, 0.125, 0.3219], ["As", 0.385, 0.375, 0.3219], ["As", 0.1151, 0.625, 0.3219], ["As", 0.385, 0.875, 0.3219], ["As", 0.6151, 0.125, 0.3219], ["As", 0.885, 0.375, 0.3219], ["As", 0.6151, 0.625, 0.3219], ["As", 0.885, 0.875, 0.3219], ["Ga", 0.0, 0.0, 0.2759], ["In", 0.25, 0.25, 0.2759], ["Ga", 0.0, 0.5, 0.2759], ["In", 0.25, 0.75, 0.2759], ["Ga", 0.5, 0.0, 0.2759], ["In", 0.75, 0.25, 0.2759], ["Ga", 0.5, 0.5, 0.2759], ["In", 0.75, 0.75, 0.2759], ["As", 0.1151, 0.375, 0.2299], ["As", 0.385, 0.125, 0.2299], ["As", 0.1151, 0.875, 0.2299], ["As", 0.385, 0.625, 0.2299], ["As", 0.6151, 0.375, 0.2299], ["As", 0.885, 0.125, 0.2299], ["As", 0.6151, 0.875, 0.2299], ["As", 0.885, 0.625, 0.2299], ["Ga", 0.0, 0.25, 0.1839], ["In", 0.25, 0.0, 0.1839], ["Ga", 0.0, 0.75, 0.1839], ["In", 0.25, 0.5, 0.1839], ["Ga", 0.5, 0.25, 0.1839], ["In", 0.75, 0.0, 0.1839], ["Ga", 0.5, 0.75, 0.1839], ["In", 0.75, 0.5, 0.1839], ["As", 0.1151, 0.125, 0.1379], ["As", 0.385, 0.375, 0.1379], ["As", 0.1151, 0.625, 0.1379], ["As", 0.385, 0.875, 0.1379], ["As", 0.6151, 0.125, 0.1379], ["As", 0.885, 0.375, 0.1379], ["As", 0.6151, 0.625, 0.1379], ["As", 0.885, 0.875, 0.1379], ["Ga", 0.0022, 0.9958, 0.0911], ["In", 0.2429, 0.2564, 0.0925], ["Ga", 0.9962, 0.5002, 0.0937], ["In", 0.2495, 0.7518, 0.0938], ["Ga", 0.5052, 0.9946, 0.0919], ["In", 0.7646, 0.2402, 0.0915], ["Ga", 0.5091, 0.4978, 0.0931], ["In", 0.7468, 0.7506, 0.0879], ["As", 0.109, 0.3829, 0.0456], ["As", 0.3829, 0.1277, 0.0501], ["As", 0.1121, 0.8653, 0.0449], ["As", 0.3971, 0.6342, 0.0508], ["As", 0.6427, 0.3832, 0.0476], ["As", 0.8986, 0.1178, 0.0399], ["As", 0.6034, 0.8713, 0.0401], ["As", 0.8844, 0.6097, 0.0445], ["Ga", 0.0092, 0.2597, 0.9948], ["In", 0.259, 0.9915, 0.0068], ["Ga", 0.015, 0.7155, 0.9996], ["In", 0.2468, 0.5283, 0.0098], ["Ga", 0.5264, 0.2398, 0.0158], ["In", 0.7343, 0.0117, 0.9982], ["Ga", 0.4518, 0.7574, 0.9903], ["In", 0.7933, 0.462, 0.9894], ["Al", 0.9191, 0.4732, 0.8967], ["N", 0.4724, 0.3267, 0.7388], ["Al", 0.2319, 0.1841, 0.6484], ["Al", 0.4447, 0.5667, 0.6386], ["O", 0.3915, 0.2248, 0.8209], ["O", 0.9811, 0.7694, 0.7078], ["Al", 0.0203, 0.6146, 0.8199], ["O", 0.8547, 0.3472, 0.8701], ["O", 0.3223, 0.8756, 0.5847], ["Al", 0.8628, 0.8421, 0.9218], ["O", 0.9486, 0.4073, 0.6219], ["Al", 0.0929, 0.8684, 0.6902], ["O", 0.4906, 0.2452, 0.8967], ["N", 0.9345, 0.5003, 0.5248], ["O", 0.8611, 0.8684, 0.592], ["O", 0.4276, 0.9364, 0.4953], ["Al", 0.2922, 0.5742, 0.8296], ["O", 0.1009, 0.6473, 0.4839], ["O", 0.4232, 0.0626, 0.7246], ["O", 0.4968, 0.728, 0.8806], ["O", 0.1973, 0.6594, 0.5724], ["Al", 0.6363, 0.3986, 0.6093], ["O", 0.5075, 0.3387, 0.59], ["Al", 0.815, 0.0938, 0.805], ["O", 0.2328, 0.4084, 0.7388], ["Al", 0.5593, 0.484, 0.8537], ["O", 0.2332, 0.1417, 0.8741], ["Al", 0.4183, 0.0413, 0.6692], ["O", 0.8148, 0.0404, 0.8563], ["O", 0.1906, 0.6722, 0.7247], ["Al", 0.9723, 0.0277, 0.8592], ["O", 0.3188, 0.4232, 0.8141], ["Al", 0.5102, 0.9445, 0.865], ["O", 0.1646, 0.1534, 0.7455], ["Al", 0.257, 0.0361, 0.7356], ["Al", 0.149, 0.2886, 0.7146], ["O", 0.559, 0.6934, 0.9547], ["N", 0.0405, 0.3372, 0.756], ["Al", 0.9905, 0.103, 0.6456], ["O", 0.4746, 0.5766, 0.8239], ["O", 0.1337, 0.2071, 0.5248], ["Al", 0.6681, 0.6368, 0.67], ["Al", 0.7867, 0.5416, 0.5337], ["Al", 0.6731, 0.8514, 0.7894], ["O", 0.9886, 0.5279, 0.6974], ["O", 0.6089, 0.8402, 0.6004], ["Al", 0.4132, 0.3652, 0.9251], ["Al", 0.5905, 0.2193, 0.9358], ["O", 0.0879, 0.2116, 0.6626], ["O", 0.5092, 0.3217, 0.9664], ["O", 0.5866, 0.0747, 0.8636], ["Al", 0.3577, 0.3927, 0.7092], ["O", 0.5986, 0.9023, 0.7368], ["O", 0.3666, 0.8854, 0.9689], ["Al", 0.9852, 0.4035, 0.5648], ["Al", 0.3754, 0.8453, 0.5312], ["O", 0.9686, 0.1029, 0.8074], ["O", 0.9854, 0.0147, 0.5162], ["O", 0.5051, 0.0911, 0.5662], ["O", 0.7032, 0.5208, 0.8536], ["O", 0.8234, 0.5229, 0.9335], ["Al", 0.264, 0.7824, 0.7596], ["Al", 0.1772, 0.381, 0.9299], ["O", 0.6068, 0.1334, 0.9815], ["O", 0.6, 0.9155, 0.9079], ["O", 0.6856, 0.0322, 0.6282], ["O", 0.9547, 0.592, 0.7696], ["O", 0.927, 0.7842, 0.9633], ["O", 0.1303, 0.6327, 0.9723], ["O", 0.4854, 0.1581, 0.6477], ["Al", 0.4328, 0.6215, 0.9137], ["Al", 0.5005, 0.8221, 0.7043], ["N", 0.3345, 0.3372, 0.5228], ["Al", 0.6144, 0.7695, 0.9133], ["Al", 0.2157, 0.6627, 0.9279], ["O", 0.2684, 0.0541, 0.6724], ["O", 0.2907, 0.2089, 0.5983], ["O", 0.2557, 0.7889, 0.5068], ["Al", 0.0629, 0.2038, 0.7848], ["N", 0.5828, 0.3467, 0.8267], ["Al", 0.1685, 0.4045, 0.7882], ["O", 0.1965, 0.017, 0.9436], ["Al", 0.7811, 0.6003, 0.768], ["O", 0.4723, 0.7478, 0.5561], ["O", 0.3927, 0.8416, 0.7399], ["O", 0.7082, 0.3336, 0.6508], ["O", 0.1864, 0.7998, 0.9065], ["O", 0.2771, 0.2923, 0.6802], ["O", 0.8592, 0.3356, 0.7075], ["O", 0.2851, 0.3452, 0.8946], ["Al", 0.8506, 0.7159, 0.5991], ["O", 0.1408, 0.531, 0.8159], ["O", 0.72, 0.5642, 0.4848], ["Al", 0.5256, 0.1809, 0.7373], ["Al", 0.0904, 0.8332, 0.8642], ["Al", 0.2004, 0.796, 0.6002], ["O", 0.0616, 0.751, 0.8226], ["N", 0.7832, 0.4422, 0.7711], ["Al", 0.4466, 0.3538, 0.7937], ["Al", 0.1369, 0.1335, 0.9167], ["N", 0.7668, 0.7332, 0.6451], ["Al", 0.4558, 0.7287, 0.8244], ["Al", 0.4515, 0.818, 0.6101], ["O", 0.173, 0.7825, 0.6538], ["Al", 0.0095, 0.1472, 0.5419], ["O", 0.7494, 0.669, 0.5606], ["Al", 0.8597, 0.3223, 0.654], ["Al", 0.2854, 0.9082, 0.923], ["O", 0.7265, 0.1828, 0.9142], ["Al", 0.2543, 0.646, 0.6728], ["O", 0.7805, 0.9144, 0.6888], ["Al", 0.928, 0.4338, 0.7416], ["O", 0.7401, 0.4306, 0.5696], ["Al", 0.275, 0.2726, 0.8485], ["O", 0.6952, 0.2164, 0.5882], ["Al", 0.6227, 0.7584, 0.5536], ["O", 0.7051, 0.3112, 0.5003], ["Al", 0.225, 0.2846, 0.556], ["Al", 0.2628, 0.023, 0.8414], ["O", 0.5436, 0.6914, 0.6884], ["O", 0.123, 0.9729, 0.8488], ["O", 0.3152, 0.0067, 0.7905], ["Al", 0.8681, 0.238, 0.9094], ["Al", 0.9734, 0.9386, 0.5664], ["O", 0.9185, 0.2669, 0.551], ["O", 0.06, 0.4504, 0.9114], ["O", 0.7528, 0.0345, 0.5416], ["O", 0.1646, 0.5469, 0.6437], ["Al", 0.4336, 0.423, 0.551], ["Al", 0.7449, 0.3775, 0.8242], ["O", 0.6586, 0.8247, 0.5072], ["Al", 0.5302, 0.1995, 0.8411], ["Al", 0.4653, 0.9721, 0.7733], ["Al", 0.7671, 0.2893, 0.5491], ["O", 0.5298, 0.4974, 0.5225], ["Al", 0.7075, 0.0338, 0.8961], ["O", 0.2949, 0.4274, 0.9608], ["Al", 0.7481, 0.2927, 0.7421], ["Al", 0.449, 0.198, 0.5962], ["O", 0.4644, 0.9028, 0.6587], ["O", 0.129, 0.247, 0.9532], ["O", 0.1807, 0.9007, 0.7342], ["O", 0.3641, 0.526, 0.6823], ["Al", 0.041, 0.6431, 0.7275], ["O", 0.7716, 0.2311, 0.7932], ["O", 0.9165, 0.5856, 0.8578], ["O", 0.1486, 0.2795, 0.8206], ["O", 0.3676, 0.5029, 0.5936], ["N", 0.744, 0.7176, 0.8027], ["O", 0.2901, 0.5946, 0.8863], ["O", 0.7635, 0.6486, 0.7164], ["O", 0.7566, 0.7494, 0.8965], ["O", 0.7645, 0.9772, 0.7757], ["O", 0.5935, 0.5325, 0.6349], ["Al", 0.7098, 0.0059, 0.7243], ["N", 0.675, 0.1589, 0.7121], ["Al", 0.8353, 0.773, 0.6938], ["O", 0.791, 0.9682, 0.9375], ["O", 0.3606, 0.9516, 0.8771], ["O", 0.9662, 0.6328, 0.6084], ["Al", 0.1366, 0.7235, 0.5285], ["Al", 0.7334, 0.889, 0.6308], ["O", 0.8906, 0.301, 0.9601], ["Al", 0.7001, 0.1719, 0.651], ["O", 0.6427, 0.0548, 0.4672], ["O", 0.9599, 0.8873, 0.8837], ["O", 0.0835, 0.8347, 0.5637], ["O", 0.4907, 0.4857, 0.904], ["Al", 0.0132, 0.5338, 0.6433], ["Al", 0.7242, 0.9572, 0.4978], ["O", 0.3708, 0.6994, 0.636], ["O", 0.8599, 0.1743, 0.6484], ["O", 0.1387, 0.4059, 0.5738], ["Al", 0.6478, 0.0764, 0.5758], ["Al", 0.7771, 0.6517, 0.8537], ["O", 0.3461, 0.6682, 0.9554], ["O", 0.5438, 0.1071, 0.786], ["O", 0.0115, 0.0715, 0.5907], ["O", 0.8371, 0.8923, 0.4695], ["N", 0.3083, 0.7189, 0.8078], ["O", 0.9894, 0.1372, 0.899], ["Al", 0.2203, 0.5244, 0.5928], ["O", 0.0193, 0.9765, 0.6685], ["N", 0.5308, 0.8709, 0.8148]]}, "definitions": "The barrier for holes is the channel's valence edge less the insulator's, and that for electrons is the insulator's conduction edge less the channel's. By our own rule, the glass's valence edge passes over one filled level for every 20 anions, which in oxides usually puts it 0.2 to 0.7 eV under the highest, and with nitrogen can put it further. Its conduction edge passes over up to as many empty levels that are spread over fewer than ten atoms.", "run_times": ["r²SCAN and HSE06 on the channel's crystal in our DFT code (8 atoms): 279 s on 16 vCPUs (AMD EPYC).", "melt, quench and vibrations of the glass with PET-MAD, 6 runs (124 atoms): 1,336 to 3,092 s each on 4 vCPUs (AMD EPYC, Intel Xeon).", "r²SCAN relaxation of the glass in our DFT code, 6 runs (124 atoms): 96 to 401 s each on 16 vCPUs (AMD EPYC, Intel Xeon).", "levels of the glass in our DFT code, once with HSE06 and twice with dielectric-dependent PBE0, 6 runs (124 atoms): 102 to 258 s each on 16 vCPUs (AMD EPYC, Intel Xeon).", "melt and quench of the insulator on the channel with PET-MAD, 10 runs (272 atoms): 821 to 1,471 s each on 16 vCPUs (AMD EPYC, Intel Xeon).", "r²SCAN relaxation of the stack in our DFT code, 10 runs (272 atoms): 190 to 401 s each on 16 vCPUs (AMD EPYC)."]}